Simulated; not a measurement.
{"material": "amorphous SiO₂/largely crystalline HfO₂ with an oxide layer of 50% Sn and 50% Zr", "family": "dipole layers between amorphous silica and largely crystalline hafnia", "design": {"dopant": "Zr", "codopant": "Sn", "share": 50}, "added_cations_1e14_per_cm2": {"Sn": 3.63, "Zr": 3.63}, "method": "Learned potentials made this structure. NEP89 quenched the two films, and PET-MAD relaxed them, and then, with every mass set to 25 u, melted the middle of the stack at 5000 K, held it at 3200 K for 4.5 ps, cooled it to 1400 K in 9 ps and then to 100 K, and relaxed it. r²SCAN at 500 eV (PAW, Γ point, dipole correction) then relaxed it for up to 12 steps, towards 0.12 eV/Å. Atoms tagged 0 stayed where the potentials put them, and those tagged 2 moved as one body. The undoped stacks' and crystalline oxides' values were calculated beforehand in the DFT code, with the same PAW files. A threshold shift is the vacuum step of a blank, which is the same stack with a layer of HfO₂, less this stack's.", "check_against_measurements": "This method missed its check: for six elements, differences between mean shifts were 0.32 V off, where 0.25 was allowed and predicting no change gives 0.44. That supports a large change's direction, and not its size. The other quantities are unchecked. No measured shift was compared for Sn. No measured shift was compared for Zr.", "limits": "There is no silicon channel, gate metal or fixed charge, and the layer was put at the interface by hand. The potentials have no explicit long-range electrostatics. PET-MAD's energies favour large dipoles more than r²SCAN's do, so it probably exaggerates differences between layers. The slab's free faces can set its gap. The melt's height is fixed by an assumed volume for each oxide, which the added thickness mostly repeats.", "note": "This is one small glass. Its step scatters from glass to glass by 0.6 to 1.2 V, depending on the layer, so only the mean of many is a prediction. A state's shares are as the DFT code divides it among the atoms, and another division would give other shares.", "zero_of_the_shifts": "The blank only adds HfO₂ to HfO₂, which should shift nothing, yet its vacuum step lies 0.26 ± 0.05 V from that of the stack with no layer, for an unknown cause. So the zero of these shifts is unsure by about that much, and those from the blank were mostly more negative than the measured ones. This layer's mean shift is negative from the blank and positive from the stack with no layer, so the calculation doesn't show which way it moves a threshold.", "threshold_shift_of_all_cells_V": {"mean": -0.092, "standard_error": 0.066, "cells": 121, "mean_from_the_stack_with_no_layer": 0.193}, "r2SCAN": {"vacuum_step_hafnia_less_silica_eV": -1.393, "slab_gap_eV": 3.623, "highest_filled_state_shares": {"O": 0.96, "Si": 0.0, "Hf": 0.03, "Sn": 0.01, "Zr": 0.0}, "lowest_empty_state_shares": {"O": 0.53, "Si": 0.04, "Hf": 0.03, "Sn": 0.32, "Zr": 0.07}, "threshold_shift_V": -0.429, "largest_force_left_eV_per_angstrom": 0.028, "dopants": {"Sn": {"effective_coordination_number": 5.04, "oxygen_bond_angstrom": 2.029, "share_of_its_oxygens_on_Si": 0.45, "share_of_its_oxygens_on_Hf": 0.35}, "Zr": {"effective_coordination_number": 4.95, "oxygen_bond_angstrom": 2.076, "share_of_its_oxygens_on_Si": 0.25, "share_of_its_oxygens_on_Hf": 0.55}}, "Si_O_Si_bridges": 44, "oxygens_on_one_Si": 9, "O_O_bonds": 0}, "structure_from_the_learned_potentials": {"cell_angstrom": [10.5, 10.5, 29.0], "elements": "O O Si O O O O O O Si Si Si Si O O Si O Si O O O Si Si O O Si O O Si O O O O Si O Si Si O O Si O O O O O O O O Si O O O Si O O O O Si Si Si Si O Si Si O O O O O Si O O Hf O O Hf O Hf Hf O O O Hf Hf O O Hf O Hf O Hf O O O Hf O Hf O O O O O Hf O O O O O O O O O O O O O O O O Hf O O Hf Hf O O O Hf O O Hf Hf O O O Hf O O Hf Hf O Hf Hf Hf Sn O Sn Sn Zr O O Zr O O Sn O O O O Zr Zr O O O O O O O", "tags": "110010010100100011101110111010101001111001101001011001010110000100111010212121212121211122222212111112212222111211112111111211222211222212212122111111111111111111111111", "positions_angstrom": [[6.923, 5.048, 13.841], [4.323, 8.731, 9.786], [0.344, 5.976, 6.116], [9.718, 9.804, 5.304], [2.969, 2.168, 8.717], [4.152, 6.838, 7.803], [7.251, 0.693, 5.189], [8.116, 5.808, 11.736], [0.529, 8.757, 7.423], [6.975, 9.224, 10.955], [0.458, 9.596, 8.795], [3.5, 6.407, 6.376], [3.94, 5.656, 10.919], [6.832, 5.11, 6.666], [0.654, 3.058, 7.847], [5.507, 4.121, 6.534], [6.801, 10.265, 9.704], [9.737, 9.415, 11.339], [7.784, 5.548, 9.062], [6.113, 8.684, 7.808], [1.129, 2.152, 10.539], [4.23, 3.082, 9.256], [7.16, 6.222, 10.401], [4.323, 5.068, 5.919], [10.25, 7.982, 11.854], [2.897, 9.982, 13.323], [0.384, 2.476, 13.1], [5.189, 3.599, 8.042], [1.352, 2.017, 8.9], [5.562, 2.706, 5.662], [5.569, 5.927, 10.671], [8.28, 10.356, 7.392], [6.003, 1.476, 12.854], [6.818, 10.139, 8.075], [4.544, 0.043, 5.272], [9.821, 3.156, 14.107], [1.037, 1.45, 12.015], [5.936, 8.914, 12.144], [9.675, 9.363, 9.712], [5.759, 1.071, 5.826], [3.595, 9.379, 7.423], [2.874, 6.785, 10.365], [5.169, 2.235, 10.297], [9.48, 6.137, 7.045], [2.452, 0.902, 12.661], [8.721, 3.647, 7.396], [3.735, 7.748, 5.414], [1.716, 9.14, 9.761], [0.486, 8.895, 5.789], [0.845, 6.584, 14.027], [7.355, 7.803, 10.256], [1.92, 6.02, 6.593], [4.563, 8.34, 8.227], [7.207, 3.47, 11.552], [1.916, 9.595, 5.344], [3.563, 4.361, 10.015], [0.292, 7.362, 5.219], [2.91, 8.385, 10.544], [5.773, 2.646, 11.755], [8.717, 0.44, 5.92], [3.476, 9.358, 5.794], [0.119, 4.393, 5.637], [10.071, 3.192, 6.631], [7.882, 4.382, 12.731], [9.642, 1.796, 5.919], [0.574, 0.648, 8.419], [2.91, 8.796, 12.143], [0.152, 0.12, 11.884], [4.721, 3.701, 12.347], [8.234, 5.179, 7.533], [8.249, 9.775, 11.805], [5.866, 0.78, 7.422], [6.616, 5.904, 22.285], [4.728, 8.158, 18.106], [4.867, 7.018, 21.994], [8.404, 9.15, 16.155], [6.614, 4.531, 23.757], [4.864, 4.336, 19.652], [1.368, 3.241, 23.385], [7.1, 10.384, 15.015], [3.118, 4.532, 23.756], [6.52, 5.698, 20.107], [8.367, 8.491, 23.381], [3.105, 1.501, 18.434], [1.369, 9.746, 21.798], [3.012, 0.335, 20.173], [8.18, 4.45, 19.661], [1.281, 7.684, 18.433], [3.116, 5.904, 22.282], [3.116, 9.781, 23.757], [10.117, 0.658, 22.281], [10.117, 4.534, 23.757], [3.117, 2.091, 23.811], [6.617, 7.34, 23.81], [1.329, 9.36, 19.769], [1.368, 4.495, 21.801], [3.163, 6.921, 18.347], [10.186, 5.324, 19.832], [4.929, 7.07, 14.298], [4.895, 0.461, 18.274], [2.648, 7.644, 16.265], [8.365, 4.496, 21.802], [8.367, 3.24, 23.384], [8.354, 8.311, 18.095], [10.117, 2.092, 23.809], [3.116, 7.34, 23.807], [4.867, 1.769, 21.994], [10.117, 7.343, 23.809], [5.159, 3.335, 15.128], [3.253, 5.19, 15.019], [6.694, 8.043, 16.302], [8.365, 9.745, 21.797], [2.22, 4.99, 17.828], [3.164, 3.042, 19.849], [6.717, 0.459, 20.143], [3.127, 8.316, 19.962], [8.366, 7.02, 21.993], [3.137, 5.642, 20.113], [6.593, 8.422, 19.772], [6.642, 1.725, 18.391], [8.667, 2.805, 18.649], [10.137, 2.984, 15.661], [8.389, 9.682, 19.696], [6.616, 0.655, 22.284], [9.959, 8.232, 19.976], [6.537, 3.184, 19.848], [10.116, 9.784, 23.75], [1.368, 8.491, 23.381], [4.866, 9.742, 21.8], [1.368, 1.772, 21.994], [9.878, 7.009, 18.384], [1.53, 4.187, 19.55], [4.868, 4.493, 21.799], [6.618, 2.09, 23.81], [6.617, 9.782, 23.756], [4.867, 8.488, 23.383], [0.892, 2.517, 18.554], [8.366, 1.771, 21.993], [3.116, 0.655, 22.285], [6.504, 7.161, 18.138], [1.366, 7.02, 21.992], [4.832, 9.486, 19.69], [10.116, 5.906, 22.285], [4.868, 3.24, 23.383], [4.945, 4.993, 13.831], [2.724, 2.258, 16.606], [9.55, 6.868, 13.302], [6.624, 1.87, 14.718], [5.981, 8.755, 14.131], [4.838, 2.947, 18.024], [9.473, 4.688, 13.378], [9.855, 1.825, 17.334], [8.308, 8.064, 14.258], [4.29, 9.906, 14.128], [1.238, 9.143, 16.336], [3.587, 5.881, 12.509], [10.165, 0.011, 16.242], [8.218, 0.293, 17.938], [4.881, 5.592, 17.955], [2.699, 7.042, 14.265], [3.7, 3.904, 16.544], [8.262, 2.756, 13.756], [8.197, 5.757, 18.11], [10.158, 0.257, 20.105], [7.311, 2.213, 16.53], [1.804, 9.301, 14.364], [1.861, 10.259, 17.929], [10.126, 7.88, 16.438]]}, "structure_after_r2SCAN": {"cell_angstrom": [10.5, 10.5, 29.0], "elements": "O O Si O O O O O O Si Si Si Si O O Si O Si O O O Si Si O O Si O O Si O O O O Si O Si Si O O Si O O O O O O O O Si O O O Si O O O O Si Si Si Si O Si Si O O O O O Si O O Hf O O Hf O Hf Hf O O O Hf Hf O O Hf O Hf O Hf O O O Hf O Hf O O O O O Hf O O O O O O O O O O O O O O O O Hf O O Hf Hf O O O Hf O O Hf Hf O O O Hf O O Hf Hf O Hf Hf Hf Sn O Sn Sn Zr O O Zr O O Sn O O O O Zr Zr O O O O O O O", "tags": "110010010100100011101110111010101001111001101001011001010110000100111010212121212121211122222212111112212222111211112111111211222211222212212122111111111111111111111111", "positions_angstrom": [[6.731, 4.812, 13.719], [4.303, 8.702, 9.78], [0.344, 5.976, 6.116], [9.718, 9.804, 5.304], [2.948, 2.071, 8.559], [4.152, 6.838, 7.803], [7.251, 0.693, 5.189], [7.964, 5.7, 11.682], [0.529, 8.757, 7.423], [6.892, 9.201, 10.932], [0.458, 9.596, 8.795], [3.5, 6.407, 6.376], [3.819, 5.582, 10.694], [6.832, 5.11, 6.666], [0.654, 3.058, 7.847], [5.507, 4.121, 6.534], [6.767, 10.262, 9.694], [9.646, 9.372, 11.263], [7.77, 5.536, 9.046], [6.113, 8.684, 7.808], [1.175, 2.135, 10.496], [4.167, 2.992, 9.13], [7.054, 6.187, 10.338], [4.323, 5.068, 5.919], [10.129, 7.92, 11.746], [2.777, 9.842, 13.222], [0.312, 2.368, 13.014], [5.189, 3.599, 8.042], [1.352, 1.999, 8.86], [5.562, 2.706, 5.662], [5.46, 5.863, 10.533], [8.28, 10.356, 7.392], [5.894, 1.28, 12.594], [6.818, 10.139, 8.075], [4.544, 0.043, 5.272], [9.658, 2.975, 13.964], [0.999, 1.372, 11.928], [5.803, 8.878, 12.054], [9.63, 9.336, 9.638], [5.759, 1.071, 5.826], [3.595, 9.379, 7.423], [2.783, 6.742, 10.158], [5.075, 2.08, 10.117], [9.48, 6.137, 7.045], [2.396, 0.772, 12.554], [8.721, 3.647, 7.396], [3.735, 7.748, 5.414], [1.702, 9.16, 9.76], [0.486, 8.895, 5.789], [0.645, 6.396, 13.737], [7.276, 7.767, 10.249], [1.92, 6.02, 6.593], [4.563, 8.34, 8.227], [7.099, 3.35, 11.378], [1.916, 9.595, 5.344], [3.445, 4.27, 9.836], [0.292, 7.362, 5.219], [2.871, 8.319, 10.462], [5.681, 2.494, 11.553], [8.717, 0.44, 5.92], [3.476, 9.358, 5.794], [0.119, 4.393, 5.637], [10.071, 3.192, 6.631], [7.732, 4.193, 12.624], [9.642, 1.796, 5.919], [0.574, 0.648, 8.419], [2.861, 8.613, 12.079], [0.086, 0.071, 11.769], [4.606, 3.526, 12.133], [8.234, 5.179, 7.533], [8.175, 9.742, 11.766], [5.866, 0.78, 7.422], [6.347, 5.59, 21.893], [4.477, 7.848, 17.736], [4.598, 6.704, 21.602], [8.199, 8.937, 15.882], [6.346, 4.217, 23.365], [4.593, 4.039, 19.273], [1.1, 2.927, 22.993], [6.918, 10.195, 14.789], [2.849, 4.218, 23.364], [6.25, 5.399, 19.715], [8.098, 8.177, 22.989], [2.837, 1.226, 18.079], [1.101, 9.432, 21.407], [2.756, 0.022, 19.789], [7.92, 4.144, 19.279], [1.019, 7.383, 18.065], [2.847, 5.59, 21.891], [2.848, 9.467, 23.365], [9.848, 0.344, 21.889], [9.848, 4.22, 23.366], [2.848, 1.777, 23.42], [6.348, 7.027, 23.418], [1.064, 9.041, 19.397], [1.1, 4.181, 21.41], [2.905, 6.625, 17.961], [9.925, 5.022, 19.465], [4.721, 6.848, 14.062], [4.634, 0.154, 17.889], [2.414, 7.384, 15.943], [8.096, 4.182, 21.41], [8.098, 2.926, 22.993], [8.112, 7.98, 17.747], [9.848, 1.779, 23.417], [2.847, 7.026, 23.416], [4.598, 1.455, 21.603], [9.848, 7.03, 23.417], [4.927, 3.079, 14.847], [3.02, 4.96, 14.71], [6.434, 7.845, 15.994], [8.097, 9.431, 21.405], [1.95, 4.678, 17.465], [2.908, 2.749, 19.518], [6.45, 0.145, 19.764], [2.864, 8.007, 19.574], [8.098, 6.706, 21.602], [2.873, 5.343, 19.731], [6.33, 8.115, 19.395], [6.348, 1.423, 18.048], [8.451, 2.466, 18.384], [9.92, 2.764, 15.522], [8.125, 9.358, 19.325], [6.348, 0.341, 21.893], [9.705, 7.916, 19.612], [6.268, 2.892, 19.463], [9.847, 9.47, 23.359], [1.099, 8.177, 22.989], [4.598, 9.428, 21.408], [1.1, 1.458, 21.602], [9.626, 6.685, 18.019], [1.28, 3.895, 19.203], [4.599, 4.179, 21.408], [6.349, 1.777, 23.419], [6.349, 9.468, 23.364], [4.599, 8.174, 22.992], [0.69, 2.189, 18.264], [8.098, 1.458, 21.602], [2.848, 0.341, 21.894], [6.248, 6.851, 17.779], [1.098, 6.707, 21.601], [4.561, 9.181, 19.299], [9.847, 5.592, 21.894], [4.599, 2.926, 22.991], [4.758, 4.799, 13.611], [2.45, 1.947, 16.236], [9.343, 6.72, 13.073], [6.436, 1.654, 14.463], [5.756, 8.556, 14.018], [4.534, 2.634, 17.678], [9.302, 4.502, 13.268], [9.647, 1.491, 17.102], [8.073, 7.876, 14.013], [4.12, 9.785, 14.094], [0.988, 8.854, 16.018], [3.402, 5.691, 12.263], [9.93, -0.264, 15.913], [7.952, -0.022, 17.573], [4.615, 5.282, 17.566], [2.502, 6.834, 13.936], [3.415, 3.605, 16.18], [8.117, 2.545, 13.559], [7.94, 5.44, 17.727], [9.892, -0.043, 19.684], [7.074, 2.025, 16.269], [1.609, 9.123, 14.124], [1.586, 9.975, 17.581], [9.893, 7.6, 16.088]]}, "run_times": ["melt and quench of 2 cells with the learned potential PET-MAD, 64 runs (168 atoms): 2,034 to 7,077 s each on 4 vCPUs (AMD EPYC, Intel Xeon).", "r²SCAN relaxation, 127 runs (168 atoms): 129 to 1,223 s each on 16 vCPUs (AMD EPYC, Intel Xeon).", "HSE06 single point, 4 runs (168 atoms): 592 to 696 s each on 16 vCPUs (AMD EPYC, Intel Xeon)."]}